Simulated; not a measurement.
{"formula": "Ca2CdAsP", "space_group": "Cmc2_1", "property": "effective masses", "method": {"name": "r²SCAN+rVV10 without spin–orbit coupling or phonons, as the bare bands' conductivity masses, averaged over each edge's carriers at 300 K", "program": "The DFT code and BoltzTraP2 26.3.1", "known_error": "In our tests against HSE06 with spin–orbit coupling, r²SCAN's mean masses were 8% off for the electrons of 12 semiconductors and 13% off for the holes of nine, which were mostly too light."}, "notes": ["A carrier's mass is the harmonic mean over directions.", "The distance to the next band is the least at one k-point, among the states within 0.1 eV of the edge.", "The remaining notes are on the crystal's structure and ground state.", "The gap in r²SCAN+rVV10 is typically 20 to 30% too narrow, by our tests."], "values": {"electron_mass_mₑ": 0.37, "electron_masses_by_direction_mₑ": {"along a": 0.21, "along c": 0.57, "along b": 0.62}, "electron_density_of_states_mass_mₑ": 0.6, "effective_density_of_conduction_states_at_300_K_per_cm3": 1.2e+19, "conduction_bottom_at": "Γ", "distance_to_the_next_conduction_band_eV": 0.0, "hole_mass_mₑ": 0.51, "hole_masses_by_direction_mₑ": {"along a": 0.24, "along b": 0.97, "along c": 1.6}, "hole_density_of_states_mass_mₑ": 0.65, "effective_density_of_valence_states_at_300_K_per_cm3": 1.3e+19, "valence_top_at": "Γ", "distance_to_the_next_valence_band_eV": 0.07}, "structure": {"cell": {"a": 4.227, "b": 16.02, "c": 7.188}, "sites": [["Ca", "4a", 0, 0.0369, 0], ["Ca", "4a", 0, 0.2047, 0.3569], ["Cd", "4a", 0, 0.4009, 0.1644], ["As", "4a", 0, 0.4342, 0.7902], ["P", "4a", 0, 0.1797, 0.763]], "relaxed_in": "r²SCAN+rVV10", "starting_structure": "a calculated one, made by putting other elements into a structure from the Materials Project or the Crystallography Open Database and relaxing it with the learned potential PET-OMat"}, "ground_state": {"method": "r²SCAN+rVV10", "program": "dft", "energy_above_hull_meV_per_atom": 0, "magnetic_order": "none"}, "run_times": {"this_property": ["r²SCAN+rVV10 single point with band energies (10 atoms, 48 k-points, bands at 51 k-points): 26 s on 4 vCPUs (Intel Xeon).", "r²SCAN+rVV10 single point with band energies, 5 runs (10 atoms, 48 k-points): from 9 s (bands at 172 k-points) to 22 s (bands at 249 k-points) on 16 vCPUs, summing to 79 s.", "BoltzTraP2, band interpolation and Boltzmann transport (10 atoms, 6 bands, 694 irreducible k-points): 31 s on 4 vCPUs (AMD EPYC).", "Together these used 25 vCPU-minutes."]}}